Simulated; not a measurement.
{"series": "Capture at the (+3/+2) level of defects on a site of C in 3C-SiC", "what_changes": "the atom that is put in", "about": "These values are gathered from the members' own records, and the series may have further members that aren't given here. A pair of members is compared in the methods that have both. The methods disagree on it if two put it in opposite orders, each by more than any stated margin, and it's otherwise too close to tell if one is within that margin. Signs are counted likewise. A percentage is null where the mean size is within the margin. Agreement between methods doesn't show that they're right.", "quantities": [{"quantity": "the level above the valence band, in eV", "methods_and_checks": ["DFT, in supercells of 120 to 224 sites, with the screened hybrid HSE06, r²SCAN with 1/ε∞ of exact exchange (DD-r²SCAN), the middle-range hybrid HISS and plain r²SCAN. Each has its own band edges and its own curves, along the line between the two charges' minima. A small v is a vacancy. HSE06's levels passed their lab check, missing 55 measured ones, mostly in Si, Ge and GaN, by 0.13 eV on average (10% of the gap), while HISS's and r²SCAN's failed it. HSE06's differences within a host missed by 0.14 eV, nearly their own mean size, its only three in oxides were about 0.4 eV too shallow, and no gate oxide or silicon nitride was checked."], "members": [{"member": "F_C", "HSE06": 1.1, "DD-r²SCAN": 1.29, "HISS": 1.55, "r²SCAN": 0.67}, {"member": "Cl_C", "HSE06": 1.43, "HISS": 1.91, "r²SCAN": 0.97}]}, {"quantity": "the mean of the two charges' relaxation energies, in eV", "methods_and_checks": ["DFT, in supercells of 120 to 224 sites, with the screened hybrid HSE06, r²SCAN with 1/ε∞ of exact exchange (DD-r²SCAN), the middle-range hybrid HISS and plain r²SCAN. Each has its own band edges and its own curves, along the line between the two charges' minima. A small v is a vacancy. These missed their lab check: 20 in HSE06, mostly in GaN, were too large by 0.17 eV on average (53% of their mean), as an offset and not a factor, though changes within a host were good to 28%."], "members": [{"member": "F_C", "HSE06": 0.17, "DD-r²SCAN": 0.2, "HISS": 0.19, "r²SCAN": 0.17}, {"member": "Cl_C", "HSE06": 0.13, "DD-r²SCAN": 0.14, "HISS": 0.14, "r²SCAN": 0.13}], "agreement": {"margin": 0.03, "all methods": {"on_each_member's_sign": {"agree": 2, "disagree": 0}, "on_each_pair's_order": {"agree": 1, "disagree": 0}}, "DD-r²SCAN against HSE06": {"on_each_member's_sign": {"agree": 2, "disagree": 0}, "on_each_pair's_order": {"agree": 1, "disagree": 0}, "mean_difference": 0.02, "mean_absolute_difference_as_percent_of_the_mean_size": 13.3, "mean_absolute_difference_in_changes_between_members_as_percent_of_their_mean_size": 50.0}, "HISS against HSE06": {"on_each_member's_sign": {"agree": 2, "disagree": 0}, "on_each_pair's_order": {"agree": 1, "disagree": 0}, "mean_difference": 0.015, "mean_absolute_difference_as_percent_of_the_mean_size": 10.0, "mean_absolute_difference_in_changes_between_members_as_percent_of_their_mean_size": 25.0}, "r²SCAN against HSE06": {"on_each_member's_sign": {"agree": 2, "disagree": 0}, "on_each_pair's_order": {"agree": 1, "disagree": 0}, "mean_difference": 0.0, "mean_absolute_difference_as_percent_of_the_mean_size": 0.0, "mean_absolute_difference_in_changes_between_members_as_percent_of_their_mean_size": 0.0}}}, {"quantity": "the classical barrier to capturing an electron, in eV, where the level is in the gap and the curves give one under 2.5", "methods_and_checks": ["DFT, in supercells of 120 to 224 sites, with the screened hybrid HSE06, r²SCAN with 1/ε∞ of exact exchange (DD-r²SCAN), the middle-range hybrid HISS and plain r²SCAN. Each has its own band edges and its own curves, along the line between the two charges' minima. A small v is a vacancy. These missed their lab check: half of 16 in HSE06 were 0.12 to 2.3 eV where the measured activation energy is under 0.09, so a high one doesn't show that the real capture is slow."], "members": [{"member": "F_C"}, {"member": "Cl_C", "note": "HSE06's and r²SCAN's rest on an extended curve."}]}, {"quantity": "the classical barrier to capturing a hole, in eV, where the level is in the gap and the curves give one under 2.5", "methods_and_checks": ["DFT, in supercells of 120 to 224 sites, with the screened hybrid HSE06, r²SCAN with 1/ε∞ of exact exchange (DD-r²SCAN), the middle-range hybrid HISS and plain r²SCAN. Each has its own band edges and its own curves, along the line between the two charges' minima. A small v is a vacancy. These missed their lab check: half of 16 in HSE06 were 0.12 to 2.3 eV where the measured activation energy is under 0.09, so a high one doesn't show that the real capture is slow."], "members": [{"member": "F_C"}, {"member": "Cl_C", "note": "HSE06's is over 2.5."}]}]}